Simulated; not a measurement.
{"formula": "Ti4Cr2C3As3", "space_group": "C2/c", "property": "plasma frequency and Fermi velocity", "method": {"name": "r²SCAN", "program": "The DFT code and BoltzTraP2 26.3.1", "known_error": "In our tests on 28 metals, its plasma frequencies missed the measured ones by 13% in the median and were mostly too high, most of all in the magnets Fe and FeSn, at 1.7 and 2.6 times the measured."}, "notes": ["BoltzTraP2 interpolated the bands from 199 irreducible k-points. The sums over the Fermi surface are at 300 K, without spin–orbit coupling. The plasma frequency is Drude's, unscreened. All electrons are taken to have one mean free path λ, which isn't calculated. Correlations that make electrons heavier are left out.", "These are the figures of the magnetic order that is given, and can change much with that order.", "The remaining notes are on the crystal's structure and ground state.", "r²SCAN puts the magnetic metals Cr, Fe and Co too low in energy beside many of their compounds, so one that has been made can seem unstable, most of all where that element is among its competing phases.", "r²SCAN can give a metal moments that are too large, or that the real one lacks, and can choose the wrong order."], "values": {"plasma_frequency_eV": 1.37, "rms_fermi_velocity_1e5_m_per_s": 1.2, "resistivity_times_mean_free_path_1e-16_ohm_m2": 37.7, "lowest_plasma_frequency_eV": 1.35, "highest_plasma_frequency_eV": 1.39, "resistivity_times_mean_free_path_along_best_axis_1e-16_ohm_m2": 37.0, "resistivity_times_mean_free_path_along_worst_axis_1e-16_ohm_m2": 38.5}, "structure": {"cell": {"a": 9.547, "b": 5.508, "c": 12.037, "beta": 105.28}, "sites": [["Ti", "8f", 0.1159, 0.0822, 0.0977], ["Ti", "8f", 0.2169, 0.0837, 0.4023], ["Cr", "8f", 0.0548, 0.4161, 0.9122], ["C", "4c", 0.25, 0.25, 0], ["C", "8f", 0.0837, 0.2487, 0.5], ["As", "4e", 0, 0.9005, 0.25], ["As", "8f", 0.1588, 0.4243, 0.2497]], "relaxed_in": "r²SCAN", "starting_structure": "a calculated one from the Open Quantum Materials Database"}, "ground_state": {"method": "r²SCAN", "program": "dft", "energy_above_hull_meV_per_atom": 92, "magnetic_order": "antiferromagnetic"}, "notes_on_the_results": {"notes": ["The plasma frequency is 1.39 eV along b, 1.36 at 17° from the normal to the bc plane and 1.35 at 17° from c, with a root mean square of 1.37. On their own k-mesh, these sums have 0.63 states per eV and atom at the Fermi level.", "The resistivity times λ is 37.0 × 10⁻¹⁶ Ω m² normal to the ab plane, 37.5 along b and 38.5 along a, with a harmonic mean of 37.7."]}, "run_times": {"this_property": ["r²SCAN single point with band energies, 3 runs (24 atoms, 288 k-points, spin-polarised): from 2.8 min (bands at 69 k-points) to 4.7 min (bands at 320 k-points) on 16 vCPUs (Intel Xeon), summing to 11 min.", "BoltzTraP2, band interpolation and Boltzmann transport, 2 runs (24 atoms, 18 bands): 4 s (69 irreducible k-points) and 4 s (199 irreducible k-points) on 4 vCPUs (AMD EPYC).", "Together these used 2.9 vCPU-hours."]}}